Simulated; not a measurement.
{"formula": "LaPS4", "space_group": "P2_1/m", "property": "effective masses", "method": {"name": "r²SCAN+rVV10 without spin–orbit coupling or phonons, as the bare bands' conductivity masses, averaged over each edge's carriers at 300 K", "program": "The DFT code and BoltzTraP2 26.3.1", "known_error": "In our tests against HSE06 with spin–orbit coupling, r²SCAN's mean masses were 8% off for the electrons of 12 semiconductors and 13% off for the holes of nine, which were mostly too light."}, "notes": ["The layers lie in the ab plane.", "A carrier's mass is the harmonic mean over directions.", "The distance to the next band is the least at one k-point, among the states within 0.1 eV of the edge.", "Coordinates of k are in the reciprocal axes of the conventional cell.", "The remaining notes are on the crystal's structure and ground state.", "The gap in r²SCAN+rVV10 is typically 20 to 30% too narrow, by our tests."], "caution": "The crystal's structure or ground state is in some doubt; see the notes after the results.", "structure": {"cell": {"a": 6.738, "b": 6.466, "c": 6.928, "beta": 94.48}, "sites": [["La", "2e", 0.2197, 0.25, 0.4258], ["P", "2e", 0.7098, 0.25, 0.2837], ["S", "2e", 0.4617, 0.25, 0.1063], ["S", "2e", 0.6485, 0.25, 0.5735], ["S", "4f", 0.1118, -0.0003, 0.7601]], "relaxed_in": "r²SCAN+rVV10", "starting_structure": "a calculated one from the Open Quantum Materials Database"}, "values": {"electron_mass_mₑ": 1.0, "electron_masses_by_direction_mₑ": {"along b": 0.75, "at 11° from the normal to the bc plane": 0.9, "at 11° from c": 2.1}, "electron_mass_within_layers_mₑ": 0.83, "electron_density_of_states_mass_mₑ": 1.9, "effective_density_of_conduction_states_at_300_K_per_cm3": 6.8e+19, "conduction_bottom_at": "zone-boundary point k = (0.5, 0, −0.5)", "distance_to_the_next_conduction_band_eV": 0.36, "hole_mass_mₑ": 2.8, "hole_masses_by_direction_mₑ": {"along b": 1.9, "at 19° from c": 2.1, "at 19° from the normal to the bc plane": 17}, "hole_mass_within_layers_mₑ": 3.0, "hole_density_of_states_mass_mₑ": 4.9, "effective_density_of_valence_states_at_300_K_per_cm3": 2.7e+20, "valence_top_at": "near k = (0.17, 0, −0.47)", "distance_to_the_next_valence_band_eV": 0.04}, "ground_state": {"method": "r²SCAN+rVV10", "program": "dft", "energy_above_hull_meV_per_atom": 48, "magnetic_order": "none"}, "notes_on_the_results": {"notes": ["The remaining notes are on the crystal's structure and ground state.", "The crystal lies 48 meV per atom above another structure of this formula, one from the Materials Project in space group I4_1/acd."]}, "run_times": {"this_property": ["r²SCAN+rVV10 single point with band energies, 5 runs (12 atoms, 36 k-points): from 8 s (bands at 60 k-points) to 17 s (bands at 320 k-points) on 16 vCPUs (AMD EPYC), summing to 64 s.", "r²SCAN+rVV10 single point with band energies, 2 runs (12 atoms, 36 k-points): 7 s (bands at 1 k-point) and 10 s (bands at 13 k-points) on 4 vCPUs (AMD EPYC).", "BoltzTraP2, band interpolation and Boltzmann transport (12 atoms, 5 bands, 581 irreducible k-points): 18 s on 4 vCPUs (Intel Xeon).", "Together these used 19 vCPU-minutes."]}}